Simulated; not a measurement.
{"formula": "TiNb2Al2", "space_group": "P4/mbm", "property": "optical response and colour of a metal", "method": {"name": "r²SCAN", "program": "dft", "known_error": "In our tests on 21 metals, its reflectance near 633 nm missed the measured one by 4 percentage points in the median, but by 19 to 28 in copper, TiN and AuAl₂, and in an earlier test by 38 in VN."}, "notes": ["The spectrum is that of independent particles, without local fields or spin–orbit coupling. The free electrons' damping isn't calculated, but taken as 0.1 eV. The transitions between bands are smeared by 0.1 eV, and their lifetimes, which would smooth peaks and dips, are left out.", "A reflectance is a flat surface's at normal incidence, and the colour is that of its mirror reflection in daylight. They and ε are means over polarisations. The film is free-standing and has that mean ε, and the sunlight is AM1.5G. The sphere is far smaller than the wavelength, and a value for a range is a mean over photon energy.", "The lowest plasmon is taken as the first energy at which ε₁ rises through zero with an ε₂ under 2, or under 5 if that zero is sharp. The strongest peak of energy loss can lie far higher."], "structure": {"cell": {"a": 7.009, "c": 3.461}, "sites": [["Ti", "2a", 0, 0, 0], ["Nb", "4h", 0.1733, 0.6733, 0.5], ["Al", "4g", 0.3737, 0.8737, 0]], "relaxed_in": "r²SCAN", "starting_structure": "a calculated one from the Alexandria database"}, "values": {"unscreened_plasma_energy_of_free_electrons_eV": 3.73, "least_unscreened_plasma_energy_over_polarisations_eV": 2.51, "polarisation_of_plasmon_and_onset": "along c", "lowest_plasmon_eV": 5.98, "interband_onset_eV": null, "reflectance_percent": {"450 nm": 47, "550 nm": 46, "633 nm": 47, "650 nm": 47}, "permittivity_at_633_nm": {"ε1": 5.8, "ε2": 17}, "interband_ε2": {"0.5 eV": 29, "0.75 eV": 31, "1 eV": 24, "1.25 eV": 23, "1.5 eV": 20, "2 eV": 17, "3 eV": 15, "5 eV": 9.6}, "colour_CIELAB": {"L*": 74, "a*": 1, "b*": 0, "C*": 1}, "sunlight_absorbed_by_an_opaque_piece_percent": 48, "daylight_through_a_10_nm_film_percent": 26, "width_of_hyperbolic_range_eV": 0.0, "absorption_of_a_small_sphere_in_water_um2_per_um3": {"400 to 700 nm": 13, "700 to 1350 nm": 6.3}, "mean_interband_ε2_from_800_to_2500_nm": 25}, "ground_state": {"method": "r²SCAN", "program": "dft", "energy_above_hull_meV_per_atom": 65, "magnetic_order": "none"}, "notes_on_the_results": {"notes": ["The free electrons' plasma energy is 3.73 eV (2.5 across c and 5.4 along c). The plasmon is given for light polarised along c, where the crystal conducts best. That polarisation's ε₁ first rises through zero at 1.69 eV, but with an ε₂ of 13 that is too damped to count as a plasmon. The lowest zero that is sharp, or has little loss, is the plasmon at 5.98 eV. By axis, the lowest plasmons are: none under 8 eV (a zero at 0.45 eV is too damped) across c and 5.98 eV (a zero at 1.69 eV is too damped) along c.", "For light polarised along c, the ε₂ of the transitions between bands is already over 1 at 0.3 eV, the lowest energy that is looked at, so no onset is given. A clear window, in which it stays under 1 just above the plasmon, is looked for only where the plasmon lies under 5 eV.", "At 633 nm, depending on the polarisation, it reflects 48% across c and 44% along c, a contrast of 4 points.", "The absorption of a small sphere of it in water has no strong, clear peak between 0.5 and 5 eV, but rises to 55 μm² per μm³ by 5 eV. The sphere's plasmon needs ε₁ near −3.5 and a small ε₂.", "From 0.45 eV to 1.68 eV, ε₁ is negative for one polarisation and positive for another, and that is the widest of several such stretches. But to count as hyperbolic it has to be larger in size than ε₂ in both, and no such range is 0.05 eV wide. Within that stretch it comes nearest at 0.64 eV, where ε is 14 + 41i across c and −53 + 27i along c."]}, "run_times": {"this_property": ["r²SCAN single point with independent-particle optics (10 atoms, 350 k-points, 175-point k-mesh for the optics, 127 bands, k·p interpolation between the k-points): 32 s on 4 vCPUs (AMD EPYC)."]}}